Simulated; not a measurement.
{"formula": "CaPd4AuSn2", "space_group": "R-3m", "property": "orbital make-up of the electronic states", "method": {"name": "r²SCAN, with Löwdin's projections of the states", "program": "our DFT code", "known_error": "In our tests on 61 crystals, our DFT code and VASP agreed within 0.05 eV on a centre and 1 point on a share nine times in ten, but another choice of orbitals often changes a share by 10 to 60% of itself, and typically moves a centre by 0.1 eV, or by 0.3 for an early metal's d and 0.7 for a metal's p."}, "notes": ["Our DFT code projects the states on free atoms' orbitals, made orthogonal by Löwdin's method, and our own script averages over energy, so counts and shares are approximate.", "A shell's centre is the mean energy of the middle 80% of its filled states, over all its element's atoms, and its marks are the means around their 10% and 90% points. Its count includes its share of the bonds, so a formally empty shell has one too.", "Energies are from the Fermi level, and states are counted down to −12 eV, or −17 for Sn 5s and Sn 5p. A shell may have gaps between its marks, so its centre is a mean and needn't be a level. Weight in a distant band can pull a mark far out, and the centre too.", "Densities of states are of both spins, and are converged to about 5%, except beside narrow peaks and in dips. Those at the Fermi level are averaged over about 0.1 eV, so beside a steep edge they take in its tail.", "The rest of the states lies in shells that aren't named, such as most elements' outer s, or in no orbital, as between the atoms. Most metals' empty p shells aren't projected on, so their neighbours' counts and shares take in part of that weight.", "The empty d shell of Ca is projected on for the shares, and not for the counts.", "The d shell of Ca is wide enough to take in part of the neighbours' states, so its weight at the Fermi level can be too high.", "These states are calculated without spin–orbit coupling, which would split Au 5d and Sn 5p."], "values": {"filled_shells": {"Pd 4d": {"electrons_per_atom": 9.5, "centre_eV": -3.06, "lower_mark_eV": -4.9, "upper_mark_eV": -1.7}, "Au 5d": {"electrons_per_atom": 9.7, "centre_eV": -4.47, "lower_mark_eV": -5.6, "upper_mark_eV": -2.2}, "Sn 5s": {"electrons_per_atom": 1.5, "centre_eV": -7.91, "lower_mark_eV": -9.2, "upper_mark_eV": -2.2}, "Sn 5p": {"electrons_per_atom": 2.9, "centre_eV": -3.43, "lower_mark_eV": -5.8, "upper_mark_eV": -0.5}}, "states_at_the_fermi_level_per_eV_per_atom": 0.35, "mean_states_per_eV_per_atom_in_ranges_from_the_fermi_level": {"−1.5 to 0 eV": 0.45, "−0.3 to 0 eV": 0.37, "0 to 0.3 eV": 0.34, "0 to 1.5 eV": 0.34}, "shares_at_the_fermi_level_percent": {"Pd 4d": 33, "Sn 5p": 33, "Ca 3d": 8, "Sn 5s": 7, "Au 5d": 4, "the rest": 15}, "states_at_the_fermi_level_per_eV_per_atom_of_its_element": {"Ca 3d": 0.23, "Pd 4d": 0.23, "Au 5d": 0.11, "Sn 5s": 0.096, "Sn 5p": 0.46}}, "structure": {"cell": {"a": 4.627, "c": 23.272}, "sites": [["Ca", "3a", 0, 0, 0], ["Pd", "6c", 0, 0, 0.1261], ["Pd", "6c", 0, 0, 0.3841], ["Au", "3b", 0, 0, 0.5], ["Sn", "6c", 0, 0, 0.248]], "relaxed_in": "r²SCAN", "starting_structure": "a calculated one from the Alexandria database"}, "ground_state": {"method": "r²SCAN", "program": "our DFT code", "energy_above_hull_meV_per_atom": 107, "magnetic_order": "none"}, "notes_on_the_results": {"notes": ["Within 1.5 eV of the Fermi level the density of states, per eV and atom and averaged over about 0.1 eV, is highest (0.61) at −0.90 eV. Within 1.5 eV of the Fermi level it is lowest (0.22) at the upper end of that range."]}, "run_times": {"this_property": ["Our DFT code, r²SCAN single point with density of states, 2 runs (8 atoms, 9×9×9 k-mesh, 17×17×17 k-mesh for the density of states): 25 to 36 s each on 16 vCPUs.", "Of these, the runs added for the analysis of the shells (methods run: r²SCAN) used 9.6 vCPU-minutes.", "Of these, the runs added for the analysis of the Fermi level (methods run: r²SCAN) used 6.7 vCPU-minutes.", "A calculation may also rest on runs that weren't added for it."]}}